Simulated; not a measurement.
{"formula": "Ag3TeS", "space_group": "P-1", "property": "orbital make-up of the electronic states", "method": {"name": "r²SCAN, with Löwdin's projections of the states", "program": "our DFT code", "known_error": "In our tests on 61 crystals, our DFT code and VASP agreed within 0.05 eV on a centre and 1 point on a share nine times in ten, but another choice of orbitals often changes a share by 10 to 60% of itself, and typically moves a centre by 0.1 eV, or by 0.3 for an early metal's d and 0.7 for a metal's p."}, "notes": ["Our DFT code projects the states on free atoms' orbitals, made orthogonal by Löwdin's method, and our own script averages over energy, so counts and shares are approximate.", "A shell's centre is the mean energy of the middle 80% of its filled states, over all its element's atoms, and its marks are the means around their 10% and 90% points. Its count includes its share of the bonds, so a formally empty shell has one too.", "Energies are from the Fermi level, and states are counted down to −12 eV, or −17 for Te 5s, Te 5p and S 3p. A shell may have gaps between its marks, so its centre is a mean and needn't be a level. Weight in a distant band can pull a mark far out, and the centre too.", "Densities of states are of both spins, and are converged to about 5%, except beside narrow peaks and in dips. Those at the Fermi level are averaged over about 0.1 eV, so beside a steep edge they take in its tail.", "The rest of the states lies in shells that aren't named, such as most elements' outer s, or in no orbital, as between the atoms. Most metals' empty p shells aren't projected on, so their neighbours' counts and shares take in part of that weight.", "These states are calculated without spin–orbit coupling, which would split Te 5p."], "structure": {"cell": {"a": 5.911, "b": 6.829, "c": 7.213, "alpha": 61.17, "beta": 68.93, "gamma": 67.27}, "sites": [["Ag", "2i", 0.0718, 0.2389, 0.1248], ["Ag", "2i", 0.1205, 0.1809, 0.6025], ["Ag", "2i", 0.3848, 0.8637, 0.9666], ["Te", "2i", 0.36, 0.8584, 0.4176], ["S", "2i", 0.1334, 0.5812, 0.184]], "relaxed_in": "r²SCAN", "starting_structure": "a calculated one from the Alexandria database"}, "values": {"filled_shells": {"Ag 4d": {"electrons_per_atom": 9.8, "centre_eV": -4.21, "lower_mark_eV": -5.4, "upper_mark_eV": -2.8}, "Te 5s": {"electrons_per_atom": 1.9, "centre_eV": -11.44, "lower_mark_eV": -11.9, "upper_mark_eV": -6.8}, "Te 5p": {"electrons_per_atom": 4.5, "centre_eV": -2.92, "lower_mark_eV": -5.7, "upper_mark_eV": -0.6}, "S 3p": {"electrons_per_atom": 4.9, "centre_eV": -2.76, "lower_mark_eV": -5.6, "upper_mark_eV": -0.7}}, "states_at_the_fermi_level_per_eV_per_atom": 0.25, "mean_states_per_eV_per_atom_in_ranges_from_the_fermi_level": {"−1.5 to 0 eV": 0.6, "−0.3 to 0 eV": 0.35, "0 to 0.3 eV": 0.24, "0 to 1.5 eV": 0.13}, "shares_at_the_fermi_level_percent": {"Te 5p": 46, "S 3p": 25, "Ag 4d": 21, "Te 5s": 1, "the rest": 8}, "states_at_the_fermi_level_per_eV_per_atom_of_its_element": {"Ag 4d": 0.088, "Te 5s": 0.008, "Te 5p": 0.59, "S 3p": 0.31}}, "ground_state": {"method": "r²SCAN", "program": "our DFT code", "energy_above_hull_meV_per_atom": 59, "magnetic_order": "none"}, "notes_on_the_results": {"notes": ["Within 1.5 eV of the Fermi level the density of states, per eV and atom and averaged over about 0.1 eV, is highest (0.75) at −1.40 eV. Unaveraged, it is under 0.002, as in a gap or a very light band, from about +0.92 to +1.32 eV."]}, "run_times": {"this_property": ["Our DFT code, r²SCAN single point with density of states (10 atoms, 294 k-points, 1,716-point k-mesh for the density of states): 86 s on 16 vCPUs (AMD EPYC)."]}}